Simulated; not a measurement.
{"step": "H2O* → OH* + H*", "face": "C54-TiSi₂(131)", "about": "Part of a network of reactions for the thermal atomic layer deposition of TiSi2 on itself. The slab was cut from the crystal at rev-vdW-DF2's lattice (a = 4.805, b = 8.267, c = 8.541 Å), and is 7.5 Å thick, with its lowest 50% of atoms held and Si and Ti outermost. In rev-vdW-DF2 its surface energy is 10% above that of the lowest face that was tried, (111), at chemical potentials midway between those of the film's equilibria with its two neighbouring solids. In rev-vdW-DF2's tests of this slab with Cl, CO and an adatom, a finer k-mesh than the energies' moved an energy of adsorption by up to 0.01 eV (0.8%), a wider cell (where the site was the same) by 0.008 eV (0.5%), and more held layers by 0.01 eV (0.7%), where the percentages are of those energies' mean size. By rev-vdW-DF2's static energies this ending would take up more Si even at the film's Si-poor limit, so a lone fragment here binds to a face that would probably be partly covered. The film is taken to be this form of the crystal, though it may grow in another, or be amorphous.", "method": "Plane-wave PAW DFT in our DFT code. rev-vdW-DF2 made the structures and vibrations, from starts that learned potentials proposed, and r²SCAN+rVV10, optB88-vdW and RPBE are single points on those structures. optB88-vdW is close kin to rev-vdW-DF2, so their agreement shows little, and RPBE has no dispersion, so it binds large fragments too weakly. A star marks what is adsorbed. Each fragment is alone in its cell on a clean face, where a film that grows is crowded and rough. Energies are electronic, with no zero-point energy unless they say so. The slab is Ti24Si48, with its lowest 36 atoms held, in a cell of 1.11 nm² by 22.5 Å, with a dipole correction. Its k-mesh is 2×2 shifted for structures and 3×3 shifted for energies, which are extrapolated from a Gaussian smearing of 0.2 eV. Each energy had a search for lower electronic states. rev-vdW-DF2's also tested for a magnet, and the other methods have spin only where it found one. Wavenumbers are with the slab held still, so by the reduced mass the stretch of a bond to one of its atoms is too low, by up to about half where that atom is much the lighter. Reactants and products are each at their lowest found, and apart, from runs that aren't among those timed here. Free molecules and solids were relaxed in rev-vdW-DF2 too, in cells and meshes of their own, and each method has one cutoff for them and the slab. Atoms count as bonded within 1.22 times the sum of their covalent radii plus 0.1 Å, and hollows of different stacking aren't told apart.", "search": "The learned potential PET-MAD began 18 scans and 40 guesses with the bonds half made, and refined the lowest, which it also tried at 24 other places. Another learned potential climbed from 32 copies of the lowest tops. DFT tried 4 of the lowest paths, and a lower one may exist. Moves between sites and conformers are taken to be faster than the step. One calculator jumped between all these structures, which is the likely cause of any warning on its trajectory's energy.", "known_errors": ["Against 15 barriers of small molecules on Ru, Rh, Ir and NiAl, derived from measurements (three are those of functionals that match molecular beams, one of them RPBE), the mean absolute error was 0.41 eV (46% of the mean size) in rev-vdW-DF2, 0.50 (55%) in r²SCAN+rVV10, 0.35 (39%) in optB88-vdW and 0.16 (18%) in RPBE. On average rev-vdW-DF2 put the 7 from the gas 0.56 eV (77%) too low, the 5 splittings on the surface 0.29 eV (31%) too low and the 3 recombinations 0.28 eV (22%) too high. In rev-vdW-DF2, 29 differences between them of over 0.2 eV (0.87 on average) were 58% off, and 86% had the right sign. So rev-vdW-DF2 missed our pass mark (0.2 eV and 25%, with differences under 50% off and 85% right in sign). RPBE met it. Trends between faces are barely tested. No measured case had a halogen, a precursor or a large ligand, or was on Mo or a silicide.", "A random 162 steps were searched again on PET-MAD alone, about three times as hard and from another seed. In rev-vdW-DF2 its top was over 0.1 eV lower (about 14% of a typical barrier) in 24, and that much higher in 11. Only 10 of the lower ones were converged saddles that lead to the products, and those were at most 0.5 eV lower.", "As a test of the program alone, VASP made r²SCAN+rVV10 single points on the same structures for 1099 steps of smaller fragments without spin. Its barriers differed from our DFT code's by a mean 0.004 eV (0.6% of their mean size), and by at most 0.03."], "outcome": "The top is a saddle that was converged on DFT's forces, with a negative curvature along its mode. DFT relaxations from its two sides gave the structures before and after it. Those could stop at 0.05 eV/Å, so either may be a shelf and no true minimum.", "top_above_the_reactants_eV": {"rev-vdW-DF2": 0.48, "r²SCAN+rVV10": 0.55, "optB88-vdW": 0.47, "RPBE": 0.54, "range": "0.08 eV, 16% of their mean size (0.08 eV without RPBE)"}, "top_above_the_free_molecule_eV": {"rev-vdW-DF2": -0.64, "r²SCAN+rVV10": -0.7, "optB88-vdW": -0.67, "RPBE": -0.2, "range": "0.50 eV, 90% of their mean size (0.06 eV without RPBE)", "signs": "agree"}, "reaction_energy_eV": {"rev-vdW-DF2": -0.64, "r²SCAN+rVV10": -0.56, "optB88-vdW": -0.69, "RPBE": -0.54, "range": "0.15 eV, 25% of their mean size (0.13 eV without RPBE)", "signs": "agree"}, "rates": {"about": "By transition-state theory, at kT/h over the highest in free energy of the top and the two sides, with no tunnelling, diffusion or count of equivalent paths. Where two fragments meet, a constant is per site, and is to be multiplied by both coverages. The adsorbate's atoms vibrate harmonically on a rigid slab, with imaginary modes and those under 50 cm⁻¹ raised to that, which understates the entropy of what is loosely bound.", "°C": [200, 300, 400], "forward": {"rev-vdW-DF2_zero_point_change_to_the_top_eV": -0.19, "rev-vdW-DF2_prefactor_over_the_top_at_300_°C_per_s": "1.4e+12", "log10_rate_constant_per_s": {"rev-vdW-DF2": [9.0, 9.6, 10.0], "r²SCAN+rVV10": [8.3, 9.0, 9.5], "optB88-vdW": [9.2, 9.7, 10.1], "RPBE": [8.5, 9.1, 9.6], "range": [0.9, 0.7, 0.6], "range_without_RPBE": [0.9, 0.7, 0.6]}}, "backward": {"rev-vdW-DF2_zero_point_change_to_the_top_eV": -0.03, "rev-vdW-DF2_prefactor_over_the_top_at_300_°C_per_s": "1.9e+12", "log10_rate_constant_per_s": {"rev-vdW-DF2": [0.7, 2.7, 4.1], "r²SCAN+rVV10": [0.8, 2.8, 4.2], "optB88-vdW": [0.2, 2.3, 3.8], "RPBE": [1.2, 3.1, 4.5], "range": [1.0, 0.8, 0.7], "range_without_RPBE": [0.6, 0.5, 0.4]}}, "from_the_gas": {"about": "Of an ideal gas that is trapped at every collision, and then either leaves or takes this step, on 15 sites a nm².", "collisions_per_site_and_s_at_10_Pa": [19000.0, 17000.0, 16000.0], "log10_chance_per_collision": {"rev-vdW-DF2": [0.0, 0.0, 0.0], "r²SCAN+rVV10": [0.0, 0.0, 0.0], "optB88-vdW": [0.0, 0.0, 0.0], "RPBE": [-0.1, -0.3, -0.5], "range": [0.1, 0.3, 0.5], "range_without_RPBE": [0.0, 0.0, 0.0]}}}, "in_rev-vdW-DF2": {"apart": {"H2O*": "O to 1 Ti", "H*": "H to 2 Ti", "OH*": "O to 1 Ti"}, "along_the_path": {"before": {"eV_against_the_top_on_the_structures_mesh": -0.47, "parting_O1–H3_Å": 0.98, "bonded": "O to 1 Ti"}, "top": {"eV_against_the_top_on_the_structures_mesh": 0.0, "parting_O1–H3_Å": 1.34, "bonded": "O to 1 Ti; H to 1 Si"}, "after": {"eV_against_the_top_on_the_structures_mesh": -0.97, "parting_O1–H3_Å": 3.13, "bonded": "O to 1 Ti; H to 1 Si"}}, "at_the_top": {"bonds_to_the_slab_Å": {"O1–Ti(s)": [1.98], "H3–Si(s)": [1.79]}, "own_bonds_Å": {"O1–H2": 0.97}, "bader_charge_e": -0.44, "bader_charges_e": {"O1": -1.11, "H2": 0.57, "H3": 0.11}, "work_function_eV": {"clean": 4.38, "with_it": 4.34}, "d_band_centre_of_the_bonded_atoms_when_clean_eV": 0.95, "largest_move_of_a_slab_atom_Å": 0.16, "wavenumbers_cm-1": "1245i 108 227 420 458 492 773 1112 3677", "structure_Å": "O1 0.00 0.00 1.97; H2 -0.14 -0.80 2.51; H3 -1.15 0.34 1.36; Ti(s) 0.54 -0.05 0.06; Si(s) -2.14 1.09 0.07"}}, "notes": ["No barrier was sought between the gas and its adsorbed state."], "run_times": ["a search for a fragment's poses with the learned potential PET-MAD (75 atoms): 190 s on 16 vCPUs (Intel Xeon).", "a search for a step's saddles with the learned potential PET-MAD (75 atoms): 670 s on 16 vCPUs (Intel Xeon).", "rev-vdW-DF2 search for a saddle and its ends in our DFT code, with the learned potential PET-MAD choosing the steps, 2 runs (75 atoms): 565 to 1,414 s each on 16 vCPUs (AMD EPYC, Intel Xeon).", "rev-vdW-DF2 relaxation of a slab in our DFT code (72 atoms): 31 s on 16 vCPUs (AMD EPYC).", "rev-vdW-DF2 single point on a slab in our DFT code, with a search for lower electronic states, 3 runs (72 to 75 atoms): 17 to 391 s each on 16 vCPUs (AMD EPYC, Intel Xeon).", "r²SCAN+rVV10 single point on a slab in our DFT code, with a search for lower electronic states, 2 runs (72 to 75 atoms): 97 to 132 s each on 16 vCPUs (AMD EPYC, Intel Xeon).", "optB88-vdW single point on a slab in our DFT code, with a search for lower electronic states, 2 runs (72 to 75 atoms): 41 to 61 s each on 16 vCPUs (AMD EPYC, Intel Xeon).", "RPBE single point on a slab in our DFT code, with a search for lower electronic states, 2 runs (72 to 75 atoms): 38 to 73 s each on 16 vCPUs (Intel Xeon).", "searches for saddles and their ends with a learned potential, and not DFT (75 atoms): 22 s on one shared H100.", "rev-vdW-DF2 force constants of an adsorbate by finite differences in our DFT code (75 atoms): 153 s on 16 vCPUs (AMD EPYC)."]}